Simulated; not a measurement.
{"material": "amorphous Be₀.₉Ti₀.₁O₁.₁ on monolayer WSe₂", "family": "amorphous insulators on monolayer channels", "design": {"channel": "WSe2", "host": "Be", "guest": "Ti", "share": 0.1, "nitrogen": 0}, "what": "one periodic stack of amorphous Be₀.₉Ti₀.₁O₁.₁ and monolayer WSe₂, with two interfaces", "formula": "Be72Ti8W12H8O92Se24", "method": "A stack is periodic, with one perfect trigonal prismatic sheet of 12 formula units between the two faces of a film of the insulator. The film was melted and quenched alone by the learned potential PET-MAD, with every mass set to 25 u, and four hydrogens on each face, which extra anions balance (two H₂O in an oxide). Restraints kept it within 21 Å, the anions apart, and each hydrogen on an anion near its face. That potential, with D3's dispersion, laid the sheet on the film and set the stack's height. Then r²SCAN+rVV10 relaxed its atoms for up to about eight steps at Γ, and r²SCAN at one other k-point lined up the sheet and the film's middle by the potentials at their atoms. The insulator's edges are medians over 6 cells of the glass alone, which PET-MAD quenched and r²SCAN relaxed. They are from PBE0 with 1/ε∞ of exact exchange, in one snapshot of PET-MAD's zero-point and 300 K vibrations. The sheet is cut from the 2H crystal, as r²SCAN+rVV10 relaxes that. Its edges are the free sheet's in HSE06, each moved as spin–orbit coupling moves r²SCAN's. The code is our DFT code, but for the crystal, the spin–orbit shifts and the glass's ε∞, which are VASP's.", "check_against_measurements": {"summary": "This method failed its check, against 20 barriers for holes by photoemission on MoS₂ and WS₂ of one or more layers. A change of insulator was 1.31 eV off (root mean square), where 0.5 was allowed and predicting no change gives 1.28. The values were 1.0 eV off, and the worst, one each of TiO₂ and ZnO, 2.5 eV. Three changes of channel on silica were 0.95 eV off, against 0.57. Six conduction edges by internal photoemission were from 0.4 eV too low to 1.4 eV too high. These figures are from before hydrogen was tethered to the anions in the melt. The channel's gap, which the barrier for electrons subtracts, is unchecked, as are the density, the permittivity and the bonds.", "properties": {}}, "caveats": ["The barriers rest on the dipoles of the film's faces, which the potential and the assumed amount of hydrogen set, and the standard errors leave that out. The potential feels no long-range field, and nothing keeps a film unpolarised. So a stack's barriers are for the film's middle, between faces whose own can differ by 2 eV. An insulator that is grown on a sheet may meet it quite differently, and its screening of the sheet's gap isn't included.", "A stack has a gap if r²SCAN gives it over 0.3 eV at its one k-point. The others are averaged in, and the mean is unsound if they are the majority.", "By our own rule, a cell is partly crystallised if its cations' strongest Bragg peak is over half a perfect crystal's. Glassy ones have 0.15 to 0.4 of it, and some lie between.", "The hybrid's gaps of these glasses can miss those of real films by about 2 eV either way. Silica's is 9.9 eV against a measured 8.9 (Afanas'ev and Stesmans, 2000).", "The quick quench leaves defects in some films, such as molecules of water, or silicon with under four anions."], "this_stack": {"electron_barrier_ev": 1.898, "hole_barrier_ev": 3.015, "r2scan_gap_at_one_k_point_ev": 2.261}, "mean_of_all_stacks": {"electron_barrier_ev": 1.904, "hole_barrier_ev": 3.011, "percent_with_a_gap": 100.0}, "partly_crystallised": false, "strongest_bragg_peak_of_the_cations": 0.225, "closest_pair_across_without_hydrogen": {"atoms": "Se–O", "angstrom": 3.1}, "hydrogens_on_no_anion": 0, "oxygens_with_two_or_more_hydrogens": 0, "quench_ps": 15.3, "structure_from_learned_potential": {"lattice_angstrom": [[11.424, 0.0, 0.0], [-5.712, 9.894, 0.0], [0.0, 0.0, 25.275]], "sites_fractional": [["W", 0.1655, 0.6694, 0.0621], ["Se", 0.8324, 0.3367, 0.9958], ["Se", 0.8303, 0.3366, 0.1279], ["W", 0.3317, 0.0031, 0.0619], ["Se", 0.9985, 0.6692, 0.9961], ["Se", 0.998, 0.6695, 0.1264], ["W", 0.1645, 0.1697, 0.0623], ["Se", 0.8308, 0.8358, 0.9955], ["Se", 0.8306, 0.8372, 0.1264], ["W", 0.3307, 0.5022, 0.0628], ["Se", 0.9994, 0.171, 0.9958], ["Se", 0.9974, 0.1688, 0.1281], ["W", 0.4972, 0.8359, 0.0613], ["Se", 0.164, 0.5015, 0.9976], ["Se", 0.1639, 0.5027, 0.1285], ["W", 0.4974, 0.336, 0.0621], ["Se", 0.1654, 0.0037, 0.9961], ["Se", 0.1642, 0.0021, 0.1277], ["W", 0.6638, 0.6691, 0.0614], ["Se", 0.331, 0.3365, 0.9967], ["Se", 0.3311, 0.3358, 0.1286], ["W", 0.8325, 0.0042, 0.061], ["Se", 0.4962, 0.6681, 0.996], ["Se", 0.4983, 0.6703, 0.1275], ["W", 0.6647, 0.1711, 0.0613], ["Se", 0.3308, 0.8359, 0.9957], ["Se", 0.3316, 0.8365, 0.1276], ["W", 0.8302, 0.5019, 0.0615], ["Se", 0.4975, 0.1698, 0.9959], ["Se", 0.498, 0.1697, 0.1278], ["W", 0.9981, 0.8371, 0.0613], ["Se", 0.6638, 0.5022, 0.9958], ["Se", 0.6642, 0.5034, 0.1274], ["W", 0.9972, 0.3354, 0.0626], ["Se", 0.6642, 0.0031, 0.9955], ["Se", 0.6659, 0.0048, 0.1259], ["Be", 0.3137, 0.4908, 0.6272], ["Be", 0.7251, 0.4345, 0.3386], ["Be", 0.6906, 0.986, 0.2723], ["Be", 0.1201, 0.3028, 0.4575], ["O", 0.5787, 0.4946, 0.7354], ["Ti", 0.282, 0.6517, 0.495], ["O", 0.8674, 0.9426, 0.5501], ["Be", 0.3132, 0.6798, 0.8639], ["O", 0.8779, 0.5308, 0.3198], ["O", 0.0772, 0.4748, 0.2917], ["O", 0.2865, 0.8264, 0.7283], ["O", 0.9886, 0.1403, 0.6847], ["Be", 0.0913, 0.9788, 0.7619], ["O", 0.7586, 0.141, 0.6533], ["O", 0.6239, 0.7879, 0.5133], ["O", 0.654, 0.8919, 0.324], ["O", 0.646, 0.9495, 0.5846], ["O", 0.2449, 0.7655, 0.4619], ["Be", 0.5655, 0.1605, 0.352], ["O", 0.6064, 0.625, 0.4153], ["O", 0.704, 0.2896, 0.3507], ["O", 0.9566, 0.8441, 0.6229], ["O", 0.3518, 0.3192, 0.2864], ["O", 0.5063, 0.326, 0.6623], ["Ti", 0.4499, 0.7362, 0.2864], ["Be", 0.3879, 0.9095, 0.3702], ["Be", 0.8604, 0.4637, 0.5869], ["O", 0.1322, 0.9742, 0.5469], ["Be", 0.0005, 0.8697, 0.6822], ["Be", 0.2105, 0.203, 0.2985], ["Be", 0.7528, 0.1794, 0.4745], ["O", 0.3014, 0.2668, 0.7136], ["Be", 0.1479, 0.5026, 0.6641], ["O", 0.1807, 0.3908, 0.7592], ["O", 0.3868, 0.165, 0.4491], ["Be", 0.9998, 0.6051, 0.7157], ["O", 0.6404, 0.7626, 0.712], ["O", 0.1401, 0.8809, 0.782], ["Be", 0.5428, 0.8212, 0.5562], ["Be", 0.0606, 0.4164, 0.7545], ["O", 0.6581, 0.2964, 0.7432], ["Be", 0.1575, 0.6161, 0.2659], ["Be", 0.3215, 0.5147, 0.769], ["Be", 0.0926, 0.2289, 0.6451], ["O", 0.0983, 0.7113, 0.2603], ["O", 0.7494, 0.7184, 0.3214], ["O", 0.3194, 0.0923, 0.6074], ["O", 0.1881, 0.5508, 0.8807], ["Be", 0.1699, 0.8612, 0.7197], ["O", 0.495, 0.5952, 0.286], ["O", 0.1846, 0.0622, 0.3189], ["O", 0.6461, 0.2262, 0.4788], ["Be", 0.6025, 0.6173, 0.6936], ["O", 0.5403, 0.4498, 0.5682], ["O", 0.7469, 0.0486, 0.4899], ["O", 0.4612, 0.7101, 0.8518], ["O", 0.9928, 0.4379, 0.8098], ["O", 0.3043, 0.6639, 0.2485], ["Be", 0.3169, 0.0644, 0.3321], ["O", 0.5126, 0.9044, 0.6748], ["Be", 0.756, 0.7957, 0.5358], ["Be", 0.6323, 0.5107, 0.4321], ["Be", 0.8138, 0.2785, 0.6262], ["O", 0.2795, 0.4597, 0.347], ["O", 0.2764, 0.6362, 0.6464], ["Be", 0.0835, 0.682, 0.4615], ["Be", 0.6888, 0.0287, 0.7782], ["O", 0.4576, 0.1725, 0.3174], ["Be", 0.6271, 0.5898, 0.2941], ["O", 0.3066, 0.7862, 0.8295], ["O", 0.7295, 0.1623, 0.807], ["O", 0.3859, 0.7526, 0.5552], ["O", 0.0927, 0.1132, 0.7744], ["Be", 0.7736, 0.363, 0.4919], ["Be", 0.6568, 0.4927, 0.5298], ["Ti", 0.8196, 0.324, 0.778], ["Ti", 0.0846, 0.3653, 0.3366], ["O", 0.5629, 0.8814, 0.2369], ["O", 0.885, 0.3291, 0.4765], ["Be", 0.8615, 0.1532, 0.6979], ["O", 0.3976, 0.7916, 0.3447], ["O", 0.7905, 0.4739, 0.529], ["Be", 0.6558, 0.9039, 0.4707], ["Be", 0.5691, 0.9033, 0.3706], ["O", 0.7552, 0.5424, 0.3947], ["O", 0.1664, 0.9916, 0.6954], ["Be", 0.2767, 0.4537, 0.4098], ["Be", 0.4798, 0.3131, 0.2998], ["O", 0.7079, 0.1347, 0.2741], ["O", 0.0411, 0.7426, 0.689], ["O", 0.1044, 0.5271, 0.5043], ["O", 0.0882, 0.2187, 0.3002], ["Be", 0.0128, 0.4514, 0.4453], ["O", 0.3027, 0.4464, 0.5676], ["Be", 0.2972, 0.7457, 0.6053], ["Be", 0.3982, 0.3977, 0.5503], ["Be", 0.2707, 0.6822, 0.7108], ["Be", 0.5289, 0.4565, 0.7951], ["Be", 0.7815, 0.2274, 0.3245], ["Be", 0.5275, 0.8041, 0.7184], ["Be", 0.7791, 0.8752, 0.7278], ["Ti", 0.7064, 0.44, 0.6951], ["O", 0.7716, 0.6725, 0.5467], ["O", 0.2508, 0.3112, 0.4348], ["O", 0.9152, 0.2974, 0.7285], ["O", 0.8001, 0.0189, 0.7449], ["O", 0.4796, 0.289, 0.8036], ["Be", 0.9409, 0.1091, 0.3184], ["Be", 0.7713, 0.0026, 0.5463], ["O", 0.364, 0.5881, 0.4468], ["Be", 0.2271, 0.9469, 0.5858], ["Be", 0.828, 0.6854, 0.6096], ["O", 0.9195, 0.3606, 0.5816], ["O", 0.3784, 0.6675, 0.747], ["O", 0.284, 0.9581, 0.376], ["Be", 0.4457, 0.9459, 0.7209], ["O", 0.001, 0.5694, 0.4201], ["Ti", 0.9486, 0.6893, 0.2874], ["Be", 0.0787, 0.8922, 0.495], ["Be", 0.24, 0.8328, 0.7915], ["Be", 0.4999, 0.6046, 0.8391], ["O", 0.8983, 0.2115, 0.3431], ["O", 0.2046, 0.8111, 0.6032], ["Ti", 0.0624, 0.9451, 0.3713], ["Be", 0.1785, 0.2933, 0.5526], ["O", 0.0055, 0.7388, 0.4937], ["Be", 0.7202, 0.6547, 0.3765], ["O", 0.575, 0.8378, 0.4228], ["Ti", 0.3423, 0.1442, 0.6786], ["Be", 0.372, 0.4578, 0.3043], ["Be", 0.2824, 0.0277, 0.4291], ["O", 0.6125, 0.4482, 0.3052], ["O", 0.8464, 0.696, 0.2317], ["Be", 0.5342, 0.2568, 0.4684], ["Be", 0.1837, 0.2564, 0.7515], ["Be", 0.5518, 0.4718, 0.6267], ["Be", 0.7812, 0.8714, 0.3219], ["O", 0.8585, 0.5167, 0.737], ["Be", 0.4412, 0.3972, 0.6988], ["Be", 0.9974, 0.9735, 0.5825], ["O", 0.4518, 0.5155, 0.659], ["O", 0.1267, 0.977, 0.4412], ["Be", 0.317, 0.2484, 0.4672], ["O", 0.6202, 0.5738, 0.8418], ["Be", 0.2286, 0.1311, 0.5687], ["O", 0.4063, 0.4815, 0.8055], ["O", 0.5396, 0.9127, 0.7693], ["Be", 0.9655, 0.0596, 0.7369], ["Be", 0.9947, 0.3648, 0.5282], ["O", 0.431, 0.0862, 0.7254], ["Be", 0.6359, 0.9996, 0.6396], ["Be", 0.4333, 0.783, 0.8017], ["Be", 0.5157, 0.2095, 0.7629], ["O", 0.1624, 0.3845, 0.6488], ["O", 0.7656, 0.3843, 0.6379], ["Be", 0.5191, 0.6854, 0.4338], ["O", 0.573, 0.4094, 0.4747], ["Be", 0.8941, 0.641, 0.5336], ["O", 0.7044, 0.5913, 0.6511], ["O", 0.1043, 0.5523, 0.7151], ["O", 0.9259, 0.8964, 0.7292], ["O", 0.9344, 0.625, 0.5958], ["O", 0.843, 0.0014, 0.2683], ["Be", 0.0527, 0.7448, 0.6253], ["O", 0.0691, 0.2824, 0.5138], ["O", 0.0974, 0.3938, 0.415], ["O", 0.992, 0.7689, 0.359], ["O", 0.1164, 0.1576, 0.5961], ["O", 0.2981, 0.2513, 0.5278], ["Be", 0.9129, 0.5925, 0.382], ["O", 0.923, 0.9739, 0.3557], ["O", 0.5374, 0.0251, 0.3747], ["H", 0.6347, 0.1432, 0.2599], ["H", 0.8822, 0.6914, 0.1975], ["H", 0.5324, 0.8937, 0.203], ["H", 0.8903, 0.0099, 0.2358], ["H", 0.2008, 0.479, 0.8933], ["H", 0.7157, 0.6314, 0.8447], ["H", 0.056, 0.4794, 0.8402], ["H", 0.3897, 0.2453, 0.8178]]}, "structure_after_r2scan": {"lattice_angstrom": [[11.424, 0.0, 0.0], [-5.712, 9.894, 0.0], [0.0, 0.0, 25.275]], "sites_fractional": [["W", 0.061, 0.6167, 0.0517], ["Se", 0.728, 0.2844, 0.9853], ["Se", 0.7261, 0.2835, 0.1181], ["W", 0.2271, 0.9496, 0.0515], ["Se", 0.8939, 0.617, 0.9857], ["Se", 0.8943, 0.617, 0.1173], ["W", 0.0607, 0.1172, 0.052], ["Se", 0.7269, 0.7832, 0.9852], ["Se", 0.7273, 0.784, 0.1182], ["W", 0.2265, 0.45, 0.0522], ["Se", 0.8942, 0.1177, 0.9859], ["Se", 0.8934, 0.1163, 0.118], ["W", 0.3923, 0.7825, 0.0512], ["Se", 0.0593, 0.449, 0.9861], ["Se", 0.0602, 0.4505, 0.1186], ["W", 0.3933, 0.2836, 0.052], ["Se", 0.0603, 0.9505, 0.9857], ["Se", 0.0607, 0.9499, 0.1179], ["W", 0.5611, 0.6175, 0.052], ["Se", 0.227, 0.284, 0.9858], ["Se", 0.2269, 0.2836, 0.1183], ["W", 0.7276, 0.9497, 0.0514], ["Se", 0.394, 0.6156, 0.9862], ["Se", 0.3939, 0.6175, 0.1181], ["W", 0.5604, 0.1186, 0.0511], ["Se", 0.2263, 0.7827, 0.985], ["Se", 0.2274, 0.7835, 0.1178], ["W", 0.7269, 0.4498, 0.0517], ["Se", 0.3931, 0.1175, 0.9854], ["Se", 0.3933, 0.1165, 0.1177], ["W", 0.8932, 0.7839, 0.0517], ["Se", 0.5601, 0.4501, 0.9858], ["Se", 0.5607, 0.4505, 0.1181], ["W", 0.8932, 0.2836, 0.0524], ["Se", 0.5604, 0.9504, 0.9853], ["Se", 0.5594, 0.9508, 0.1158], ["Be", 0.3381, 0.4974, 0.6299], ["Be", 0.7461, 0.4425, 0.348], ["Be", 0.7214, 0.0043, 0.2727], ["Be", 0.1436, 0.3183, 0.4576], ["O", 0.6005, 0.5039, 0.7392], ["Ti", 0.3047, 0.6682, 0.4957], ["O", 0.8881, 0.9547, 0.5522], ["Be", 0.3385, 0.6881, 0.8666], ["O", 0.8927, 0.5373, 0.3221], ["O", 0.0958, 0.4901, 0.2914], ["O", 0.3107, 0.8388, 0.732], ["O", 0.0142, 0.1533, 0.6883], ["Be", 0.1177, 0.9921, 0.7657], ["O", 0.7831, 0.1519, 0.6562], ["O", 0.6456, 0.7991, 0.516], ["O", 0.6902, 0.9121, 0.3243], ["O", 0.6661, 0.9622, 0.5864], ["O", 0.2688, 0.7839, 0.4637], ["Be", 0.5892, 0.171, 0.3583], ["O", 0.6, 0.6066, 0.4085], ["O", 0.7282, 0.2998, 0.3576], ["O", 0.9802, 0.8579, 0.6255], ["O", 0.3795, 0.3355, 0.29], ["O", 0.5304, 0.3357, 0.6662], ["Ti", 0.4669, 0.7483, 0.2823], ["Be", 0.4137, 0.9192, 0.3722], ["Be", 0.8822, 0.4743, 0.5901], ["O", 0.1544, 0.9858, 0.5477], ["Be", 0.0245, 0.8835, 0.6849], ["Be", 0.2375, 0.219, 0.3008], ["Be", 0.7717, 0.1885, 0.4753], ["O", 0.3235, 0.2772, 0.7163], ["Be", 0.1739, 0.5161, 0.6678], ["O", 0.2036, 0.402, 0.7628], ["O", 0.4057, 0.1734, 0.4503], ["Be", 0.0238, 0.617, 0.719], ["O", 0.6633, 0.7734, 0.7155], ["O", 0.166, 0.8947, 0.7861], ["Be", 0.5636, 0.8329, 0.5581], ["Be", 0.0831, 0.4276, 0.7582], ["O", 0.6818, 0.3086, 0.7481], ["Be", 0.1624, 0.6281, 0.2629], ["Be", 0.3443, 0.5267, 0.7729], ["Be", 0.1153, 0.2412, 0.6474], ["O", 0.0791, 0.7022, 0.252], ["O", 0.7711, 0.7262, 0.322], ["O", 0.3389, 0.1051, 0.61], ["O", 0.217, 0.5518, 0.8808], ["Be", 0.1937, 0.8734, 0.7235], ["O", 0.5183, 0.6109, 0.2805], ["O", 0.2116, 0.0779, 0.3209], ["O", 0.6657, 0.236, 0.482], ["Be", 0.6252, 0.6278, 0.6975], ["O", 0.5622, 0.4565, 0.5721], ["O", 0.7648, 0.0563, 0.49], ["O", 0.4882, 0.7228, 0.8545], ["O", 0.0158, 0.4496, 0.8138], ["O", 0.3149, 0.688, 0.2489], ["Be", 0.3424, 0.0782, 0.335], ["O", 0.5369, 0.9166, 0.678], ["Be", 0.7773, 0.8067, 0.539], ["Be", 0.6532, 0.5228, 0.4358], ["Be", 0.8375, 0.2891, 0.6287], ["O", 0.305, 0.4801, 0.3464], ["O", 0.299, 0.6515, 0.65], ["Be", 0.1045, 0.688, 0.4658], ["Be", 0.7128, 0.04, 0.7823], ["O", 0.4843, 0.1902, 0.3244], ["Be", 0.6608, 0.6107, 0.2815], ["O", 0.3298, 0.7964, 0.8338], ["O", 0.7537, 0.1732, 0.8119], ["O", 0.4065, 0.7635, 0.5572], ["O", 0.1158, 0.1246, 0.7782], ["Be", 0.7941, 0.3731, 0.4944], ["Be", 0.6774, 0.5, 0.5332], ["Ti", 0.8432, 0.3345, 0.7826], ["Ti", 0.1075, 0.3815, 0.3361], ["O", 0.5903, 0.8969, 0.2374], ["O", 0.9058, 0.341, 0.4768], ["Be", 0.8853, 0.1643, 0.7014], ["O", 0.4304, 0.807, 0.3439], ["O", 0.812, 0.484, 0.5321], ["Be", 0.6774, 0.9091, 0.471], ["Be", 0.5966, 0.9134, 0.3699], ["O", 0.7781, 0.5523, 0.3997], ["O", 0.1897, 0.0032, 0.6991], ["Be", 0.2982, 0.4679, 0.4091], ["Be", 0.5031, 0.3307, 0.3095], ["O", 0.722, 0.1476, 0.2778], ["O", 0.0659, 0.7546, 0.6921], ["O", 0.125, 0.5466, 0.5042], ["O", 0.1169, 0.2375, 0.3012], ["Be", 0.0331, 0.4642, 0.4444], ["O", 0.3276, 0.4571, 0.5702], ["Be", 0.3199, 0.7584, 0.6079], ["Be", 0.4219, 0.4076, 0.5521], ["Be", 0.2944, 0.695, 0.7143], ["Be", 0.5499, 0.4653, 0.7991], ["Be", 0.8027, 0.2397, 0.3269], ["Be", 0.5514, 0.816, 0.7217], ["Be", 0.8022, 0.8863, 0.7315], ["Ti", 0.7303, 0.4509, 0.6994], ["O", 0.793, 0.6837, 0.5503], ["O", 0.2735, 0.3251, 0.4349], ["O", 0.9369, 0.3077, 0.7323], ["O", 0.8238, 0.0306, 0.7486], ["O", 0.5009, 0.298, 0.8079], ["Be", 0.9652, 0.1262, 0.3144], ["Be", 0.7896, 0.0124, 0.5472], ["O", 0.3809, 0.6022, 0.4465], ["Be", 0.2493, 0.9599, 0.5874], ["Be", 0.8507, 0.6971, 0.6132], ["O", 0.9393, 0.3699, 0.5826], ["O", 0.4014, 0.6789, 0.7505], ["O", 0.3083, 0.9667, 0.3766], ["Be", 0.4699, 0.9586, 0.7242], ["O", 0.026, 0.5855, 0.42], ["Ti", 0.9368, 0.6828, 0.2854], ["Be", 0.0991, 0.9012, 0.4961], ["Be", 0.2647, 0.8451, 0.7957], ["Be", 0.5251, 0.6155, 0.8427], ["O", 0.9239, 0.2279, 0.3428], ["O", 0.2279, 0.8249, 0.6056], ["Ti", 0.0839, 0.9528, 0.3696], ["Be", 0.2017, 0.307, 0.5538], ["O", 0.026, 0.7472, 0.4967], ["Be", 0.6984, 0.6123, 0.3647], ["O", 0.6056, 0.8422, 0.4211], ["Ti", 0.3659, 0.1559, 0.6815], ["Be", 0.4005, 0.4766, 0.3047], ["Be", 0.3023, 0.033, 0.4303], ["O", 0.6312, 0.4702, 0.3194], ["O", 0.7775, 0.6322, 0.2379], ["Be", 0.5527, 0.2659, 0.4713], ["Be", 0.2059, 0.2675, 0.7543], ["Be", 0.5755, 0.4815, 0.6303], ["Be", 0.7982, 0.8714, 0.3334], ["O", 0.8823, 0.5302, 0.7405], ["Be", 0.4641, 0.4068, 0.7023], ["Be", 0.018, 0.9853, 0.5844], ["O", 0.4748, 0.5244, 0.6623], ["O", 0.144, 0.9803, 0.4406], ["Be", 0.3365, 0.2587, 0.4676], ["O", 0.6431, 0.5814, 0.8457], ["Be", 0.2489, 0.143, 0.57], ["O", 0.4284, 0.4921, 0.8095], ["O", 0.5634, 0.9251, 0.7729], ["Be", 0.9896, 0.0703, 0.7401], ["Be", 0.0149, 0.3769, 0.529], ["O", 0.4556, 0.0986, 0.7284], ["Be", 0.6587, 0.0112, 0.6421], ["Be", 0.4581, 0.7956, 0.8055], ["Be", 0.5386, 0.22, 0.767], ["O", 0.1867, 0.3971, 0.6516], ["O", 0.7909, 0.3957, 0.6418], ["Be", 0.5328, 0.6864, 0.4277], ["O", 0.5935, 0.4199, 0.4784], ["Be", 0.9154, 0.652, 0.5369], ["O", 0.7275, 0.602, 0.6548], ["O", 0.1271, 0.5631, 0.7188], ["O", 0.9486, 0.9077, 0.7321], ["O", 0.9568, 0.6362, 0.599], ["O", 0.8773, 0.0464, 0.2616], ["Be", 0.0771, 0.7558, 0.6282], ["O", 0.0952, 0.3009, 0.5144], ["O", 0.1198, 0.4079, 0.4149], ["O", 0.0135, 0.7777, 0.3539], ["O", 0.1373, 0.1707, 0.5975], ["O", 0.3189, 0.2624, 0.5286], ["Be", 0.9372, 0.6135, 0.3839], ["O", 0.9473, 0.9855, 0.3523], ["O", 0.5627, 0.0342, 0.3788], ["H", 0.6428, 0.1492, 0.2662], ["H", 0.7639, 0.5843, 0.205], ["H", 0.5648, 0.9137, 0.2028], ["H", 0.9182, 0.0945, 0.2294], ["H", 0.2361, 0.4789, 0.8832], ["H", 0.739, 0.64, 0.8471], ["H", 0.0831, 0.4889, 0.8434], ["H", 0.4133, 0.2536, 0.8244]]}, "definitions": "The barrier for holes is the channel's valence edge less the insulator's, and that for electrons is the insulator's conduction edge less the channel's. By our own rule, the glass's valence edge passes over one filled level for every 20 anions, which in oxides usually puts it 0.2 to 0.7 eV under the highest, and with nitrogen can put it further. Its conduction edge passes over up to as many empty levels that are spread over fewer than ten atoms.", "run_times": ["r²SCAN and HSE06 on the channel in our DFT code, 2 runs (3 to 12 atoms): 24 to 45 s each on 16 vCPUs (AMD EPYC, Intel Xeon).", "melt, quench and vibrations of the glass with PET-MAD, 6 runs (143 atoms): 4,485 to 5,767 s each on 4 vCPUs (AMD EPYC).", "r²SCAN relaxation of the glass in our DFT code, 6 runs (143 atoms): 129 to 551 s each on 16 vCPUs (AMD EPYC, Intel Xeon).", "levels of the glass in our DFT code, once with HSE06 and twice with dielectric-dependent PBE0, 6 runs (143 atoms): 207 to 788 s each on 16 vCPUs (AMD EPYC, Intel Xeon).", "melt and quench of the film with PET-MAD, 16 runs (180 atoms): 1,360 to 6,644 s each on 4 vCPUs (AMD EPYC, Intel Xeon).", "relaxation of the sheet on the film with PET-MAD and D3, 16 runs (216 atoms): 603 to 1,295 s each on 4 vCPUs (AMD EPYC).", "r²SCAN+rVV10 relaxation of the stack in our DFT code, 16 runs (216 atoms): 62 to 134 s each on 16 vCPUs (AMD EPYC, Intel Xeon)."]}